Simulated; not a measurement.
{"material": "amorphous As₃₈Se₆₂", "nominal_atomic_percent": {"As": 38.0, "Se": 62.0}, "how_its_cells_were_made": "A learned potential (a NEP) cooled 6 melts of about 100 atoms (starting temperature 1200 K) at 0.7 K/ps, under 0.3 GPa, and another, PET-MAD, annealed them. VASP, in r²SCAN+rVV10 without spin, then relaxed each glass's atoms and volume at 0 K. The melts were cooled under a load, which was chosen to bring six trial glasses near their measured densities. So fast a quench leaves more disorder than a real glass has, and the composition may really crystallise or unmix.", "cell": "Number 2 of 6. One cell's values scatter about the glass's.", "atoms_in_the_cell": {"As": 38, "Se": 62}, "structure": {"method": "A learned potential's quench, last relaxed in r²SCAN+rVV10 by our DFT code.", "cubic_cell_side_angstrom": 14.288, "positions_angstrom": {"As": [[12.88, 5.41, 13.43], [9.95, 14.27, 10.21], [4.81, 8.5, 3.11], [7.56, 11.87, 9.49], [9.71, 4.89, 0.95], [14.04, 13.34, 13.75], [3.67, 9.9, 14.11], [3.22, 5.66, 1.69], [9.88, 7.15, 8.43], [12.95, 8.18, 4.11], [6.44, 0.3, 12.31], [4.77, 0.57, 5.73], [3.31, 8.32, 5.12], [10.31, 10.21, 6.13], [1.11, 10.97, 7.11], [3.6, 6.03, 11.39], [3.81, 3.58, 8.6], [1.45, 3.47, 3.43], [9.08, 1.18, 14.17], [4.69, 11.8, 4.28], [12.69, 9.34, 0.95], [6.7, 3.19, 6.83], [7.98, 11.44, 3.29], [7.07, 8.45, 10.66], [7.08, 10.37, 14.09], [0.47, 10.19, 12.07], [8.81, 4.1, 4.17], [2.85, 13.41, 8.61], [10.05, 6.88, 12.18], [5.19, 6.61, 7.96], [8.51, 0.22, 8.08], [11.9, 2.76, 5.62], [0.26, 3.3, 8.15], [13.07, 2.83, 11.4], [10.4, 12.08, 3.07], [3.06, 13.85, 14.22], [11.85, 1.09, 2.13], [13.09, 12.73, 10.65]], "Se": [[11.54, 3.34, 13.2], [2.31, 4.27, 10.36], [0.69, 8.01, 8.57], [0.42, 8.03, 10.9], [8.83, 12.49, 11.42], [10.6, 8.66, 4.32], [9.14, 9.09, 11.81], [0.3, 8.59, 13.89], [12.43, 10.77, 11.94], [13.37, 5.27, 11.1], [13.11, 1.18, 4.21], [7.93, 8.6, 8.36], [8.33, 9.61, 1.75], [8.36, 6.16, 13.7], [9.26, 5.67, 10.22], [5.89, 10.56, 10.6], [5.14, 11.53, 0.76], [8.22, 1.92, 11.97], [11.16, 12.28, 5.34], [5.33, 3.84, 13.26], [1.88, 14.28, 10.67], [4.06, 13.98, 3.57], [3.87, 7.7, 9.68], [8.62, 2.6, 8.16], [13.13, 13.38, 1.7], [3.51, 13.0, 11.82], [7.09, 14.24, 0.4], [12.2, 0.02, 12.28], [1.04, 13.38, 6.99], [5.42, 12.63, 6.41], [3.49, 5.28, 6.9], [7.74, 5.21, 6.05], [9.73, 0.1, 2.85], [1.57, 5.87, 3.46], [2.49, 10.64, 4.94], [13.21, 1.3, 8.34], [8.25, 2.99, 1.24], [8.0, 10.44, 5.45], [11.62, 2.66, 9.46], [11.44, 12.83, 8.91], [8.59, 6.0, 2.75], [13.97, 3.32, 1.75], [6.4, 14.02, 9.2], [12.48, 7.15, 1.95], [12.9, 9.09, 7.88], [3.42, 3.23, 2.05], [1.18, 0.97, 13.7], [5.29, 8.5, 6.48], [11.2, 4.44, 4.06], [2.82, 8.71, 1.79], [4.52, 1.85, 12.35], [13.79, 10.15, 2.94], [0.66, 4.38, 14.17], [5.17, 6.13, 3.01], [11.31, 8.76, 9.56], [5.69, 8.44, 13.69], [6.81, 1.63, 4.97], [5.82, 5.14, 11.37], [1.94, 12.05, 0.95], [2.26, 2.17, 7.39], [13.65, 4.32, 6.15], [2.49, 11.0, 9.0]]}}, "density": {"method": "The volume that VASP's r²SCAN+rVV10 gave after the learned potential's quench.", "known_error": "It was about 4% under the measured density in 32 chalcogenide glasses and films.", "g_per_cm3": 4.41}, "thermal_conductivity": {"method": "Calculated by the harmonic theory of Allen and Feldman, in r²SCAN+rVV10 without spin, by our plane-wave PAW DFT code. That relaxed the cell's atoms again at its volume, to 0.003 eV/Å, and found its force constants by perturbation theory, at 300 eV and Γ. They were interpolated to 4×4×4 wavevectors, with the long-ranged forces of the Born charges. A mode's diffusivity sums its couplings to the others by the heat flux, and we gave that sum's delta function a Gaussian's standard deviation of 0.39 meV, which is four spacings of the lower half of the modes. The modes have Bose–Einstein statistics, and the structure is frozen at every temperature. Anharmonicity, the long free paths of sound waves, any electrons' heat and a film's interfaces are left out.", "known_error": "It usually reads low, and it failed its check on changes. For about 35 chalcogenide glasses and films at room temperature, it gave a median of about 0.75 of the measured value, and 0.6 to 1.15 for eight in ten. Most bulk selenides read about 0.7, as did Ge₂Sb₂Te₅, the best-measured film, while one laboratory's films and two Te-rich glasses mostly read high. It followed the changes among bulk Ge–Ga–Se glasses, but among like tellurides it did worse than assuming none. Other temperatures are unchecked, and many such glasses soften or crystallise below 600 K.", "cautions": ["Some of these results are doubtful; see the notes after them."], "at_300_k_w_per_m_k": 0.154, "along_x_y_and_z_at_300_k_w_per_m_k": [0.16, 0.152, 0.15], "by_temperature_w_per_m_k": {"100 K": 0.137, "150 K": 0.147, "200 K": 0.151, "250 K": 0.153, "300 K": 0.154, "400 K": 0.155, "500 K": 0.156, "600 K": 0.156}, "notes_on_the_results": {"cautions": ["In this cell, some interpolated modes away from Γ are imaginary, and are left out."]}}, "dielectric_response": {"method": "Perturbation theory in r²SCAN+rVV10 by our DFT code, on one shifted k-point, with the ions' part from the harmonic modes at Γ. One soft mode can dominate that part in a cell.", "known_error": "These weren't checked against measurements, and defect levels in a quenched cell's gap can inflate them. In 99 chalcogenide cells the electronic constant was a median 6% above that of a method in VASP, and the static one 9%.", "electronic_dielectric_constant": 8.51, "static_dielectric_constant": 13.5, "mean_born_charges_e": {"As": 1.77, "Se": -1.09}}, "run_times": ["r²SCAN+rVV10 relaxation, perturbation theory with a field and Allen–Feldman sums in our DFT code (100 atoms): 1,183 s on 16 vCPUs (AMD EPYC)."]}